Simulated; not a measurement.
{"formula": "MnGa12", "space_group": "Im-3m", "property": "magnetic moments under pressure", "method": {"name": "r²SCAN, from cells of slightly less and more volume with the shape and atoms relaxed, at 0 K", "program": "dft", "known_error": "In our tests of r²SCAN on three strongly magnetic metals, the net moment's fall with pressure was within 12% of the measured one in two of them, but three times too small in YFe₂, and in 29 crystals whose d ln m/d ln V was 1 or more, another meta-GGA found no magnetic order in half, and typically differed by a factor of two in the rest."}, "notes": ["The remaining notes are on the crystal's structure and ground state.", "r²SCAN can give a metal moments that are too large, or that the real one lacks, and can choose the wrong order."], "caution": "The crystal's structure or ground state is in some doubt; see the notes after the results.", "values": {"log_moment_slope_with_log_volume": 1.16, "hydrostatic_bulk_modulus_GPa": 67.2}, "structure": {"cell": {"a": 7.711}, "sites": [["Mn", "2a", 0, 0, 0], ["Ga", "24h", 0, 0.2537, 0.2537]], "relaxed_in": "r²SCAN", "starting_structure": "a guess, made by putting other elements into another crystal's structure, and relaxing or resizing it with learned potentials"}, "ground_state": {"method": "r²SCAN", "program": "dft", "energy_above_hull_meV_per_atom": 62, "magnetic_order": "antiferromagnetic"}, "notes_on_the_results": {"notes": ["With 2% less and more volume (steps of 0.02 in ln V), and the shape and atoms relaxed, in the same magnetic order, the pressure changes by +1.41 and −1.28 GPa, which is a bulk modulus of 67.2 GPa.", "The integral of the spin density's size, which is 0.35 μB per atom, changes by −2.43% when squeezed and by +2.19% when stretched, so d ln m/d ln V is 1.16.", "The remaining notes are on the crystal's structure and ground state.", "The crystal's relaxation moved far from the starting structure.", "The crystal's relaxation began in space group Im-3 with 13 atoms in the primitive cell, and ended within 0.03 Å of the higher symmetry of space group Im-3m."]}, "run_times": {"this_property": ["r²SCAN relaxation in a fixed cell, 3 runs (26 atoms, 250 k-points, spin-polarised): from 25 s (1 step) to 36 s (3 steps) on 16 vCPUs (AMD EPYC), summing to 95 s."]}}